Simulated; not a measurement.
{"formula": "Rb2ZnI4", "space_group": "P2_1/m", "property": "band gap under pressure", "method": {"name": "r²SCAN+rVV10, from cells of slightly less and more volume with the shape and atoms relaxed, at 0 K", "program": "dft", "known_error": "In our tests of r²SCAN on nine mostly stiff crystals without moments, the gap's dE/d ln V was on average 1.0 eV from the measured one and its dE/dP 7 meV per GPa, though a soft crystal's error per GPa can be many times that."}, "notes": ["The slopes leave out spin–orbit coupling, which can change them.", "The remaining notes are on the crystal's structure and ground state.", "The gap of a halide in r²SCAN+rVV10 is typically 25 to 35% too narrow, by our tests.", "With spin–orbit coupling a gap in r²SCAN+rVV10 is usually too narrow, so it needn't be nearer the real one than the gap without."], "caution": "Some of these results are doubtful; see the notes after them.", "structure": {"cell": {"a": 7.567, "b": 8.058, "c": 10.287, "beta": 109.81}, "sites": [["Rb", "2e", 0.1942, 0.25, 0.0376], ["Rb", "2e", 0.2967, 0.25, 0.5869], ["Zn", "2e", 0.8037, 0.25, 0.2163], ["I", "2e", 0.5798, 0.25, 0.3596], ["I", "2e", 0.6308, 0.25, 0.9472], ["I", "4f", 0.0256, 0.5066, 0.2799]], "relaxed_in": "r²SCAN+rVV10", "starting_structure": "a calculated one from the Materials Project"}, "values": {"gap_slope_with_pressure_meV_per_GPa": -83.6, "gap_slope_with_log_volume_eV": 0.96, "least_direct_gap_slope_with_log_volume_eV": 0.96, "hydrostatic_bulk_modulus_GPa": 11.5}, "ground_state": {"method": "r²SCAN+rVV10", "program": "dft", "energy_above_hull_meV_per_atom": 0, "band_gap_eV": 3.59, "band_gap_with_spin_orbit_eV": 3.37, "magnetic_order": "none"}, "notes_on_the_results": {"notes": ["With 2% less and more volume (steps of 0.02 in ln V), and the shape and atoms relaxed, the pressure changes by +0.24 and −0.22 GPa, which is a bulk modulus of 11.5 GPa. Each 1% of volume changes a by 0.49%, b by 0.34% and c by 0.13%, and the angles too.", "The r²SCAN+rVV10 gap changes by −21 meV when squeezed and by +18 meV when stretched, so dE/d ln V is 0.96 eV and dE/dP is −83.6 meV per GPa.", "The gap stays direct, so the least direct gap has nearly the same slope.", "A slope of under 1 eV in the volume is within the method's error, so even its sign is unsure."]}, "run_times": {"this_property": ["r²SCAN+rVV10 relaxation in a fixed cell, 9 runs (14 atoms, 72 k-points): from 14 s (1 step) to 34 s (4 steps) on 16 vCPUs (AMD EPYC), summing to 3.2 min.", "r²SCAN+rVV10 single point with band energies, 3 runs (14 atoms, 3×3×3 k-mesh, bands at 42 k-points): 9 to 14 s each on 16 vCPUs (AMD EPYC), summing to 35 s.", "Together these used 61 vCPU-minutes."]}}